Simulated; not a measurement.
{"formula": "BaCu3P3", "space_group": "Pm-3n", "property": "electric field gradients and quadrupole couplings", "method": {"name": "r²SCAN", "program": "dft", "known_error": "In our tests on 74 crystals, 83 quadrupole couplings of various elements lay typically 10% from the measured ones, and within 25% four times in five, though small ones can be far off."}, "notes": ["The gradients are for atoms at rest. Vzz is the tensor's principal value of largest size. A coupling is the size of eQVzz/h, for the isotope's tabulated quadrupole moment Q (Stone, IAEA, INDC(NDS)-0833, 2021)."], "caution": "Some of these results are doubtful; see the notes after them.", "structure": {"cell": {"a": 6.414}, "sites": [["Ba", "2a", 0, 0, 0], ["Cu", "6c", 0.25, 0, 0.5], ["P", "6d", 0.25, 0.5, 0]], "relaxed_in": "r²SCAN", "starting_structure": "a calculated one from the Alexandria database"}, "values": {"sites": {"Ba": {"Vzz_1e21_V_per_m2": 0.0}, "Cu": {"Vzz_1e21_V_per_m2": 2.16, "asymmetry": 0.0, "Vzz_axis": "along ⟨100⟩", "isotope": "63Cu", "quadrupole_coupling_size_MHz": 11.5, "highest_NQR_line_MHz": 5.74}, "P": {"Vzz_1e21_V_per_m2": 5.66, "asymmetry": 0.0}}}, "ground_state": {"method": "r²SCAN", "program": "dft", "energy_above_hull_meV_per_atom": 68, "magnetic_order": "none"}, "notes_on_the_results": {"notes": ["Among the atoms of Cu, Vzz lies along 3 different directions.", "By Löwdin's projections, Cu's d orbitals hold 9.61 electrons, and dxy + dx²−y² − (dxz + dyz)/2 − dz² is +0.05, with z along the axis of Vzz. These counts move charge from anions to cations, so they compare only between sites with like neighbours, and to about 0.03 electron. A positive imbalance makes Vzz more positive, but uneven p orbitals, which aren't counted, often outweigh it.", "At P, a coarser mesh of k-points may change the gradient by up to a quarter, or by 0.04 × 10²¹ V/m² where it is small."]}, "run_times": {"this_property": ["r²SCAN single point with electric field gradients, 2 runs (14 atoms): 24 s (686 k-points) and 25 s (500 k-points) on 4 vCPUs (Intel Xeon).", "r²SCAN single point (14 atoms, 500 k-points): 18 s on 4 vCPUs (AMD EPYC).", "Together these used 4.5 vCPU-minutes."]}}